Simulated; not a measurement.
{"formula": "Ca3GaGe2", "space_group": "Pnma", "property": "plasma frequency and Fermi velocity", "method": {"name": "r²SCAN", "program": "The DFT code and BoltzTraP2 26.3.1", "known_error": "In our tests on 28 metals, its plasma frequencies missed the measured ones by 13% in the median and were mostly too high, most of all in the magnets Fe and FeSn, at 1.7 and 2.6 times the measured."}, "notes": ["BoltzTraP2 interpolated the bands from 432 irreducible k-points. The sums over the Fermi surface are at 300 K, without spin–orbit coupling. The plasma frequency is Drude's, unscreened. All electrons are taken to have one mean free path λ, which isn't calculated. Correlations that make electrons heavier are left out."], "values": {"plasma_frequency_eV": 1.75, "rms_fermi_velocity_1e5_m_per_s": 2.41, "resistivity_times_mean_free_path_1e-16_ohm_m2": 42.0, "lowest_plasma_frequency_eV": 0.88, "highest_plasma_frequency_eV": 2.59, "resistivity_times_mean_free_path_along_best_axis_1e-16_ohm_m2": 21.1, "resistivity_times_mean_free_path_along_worst_axis_1e-16_ohm_m2": 123}, "structure": {"cell": {"a": 11.795, "b": 4.255, "c": 12.236}, "sites": [["Ca", "4c", 0.0681, 0.25, 0.1144], ["Ca", "4c", 0.1947, 0.25, 0.8054], ["Ca", "4c", 0.3742, 0.25, 0.0542], ["Ga", "4c", 0.1398, 0.25, 0.3541], ["Ge", "4c", 0.3053, 0.25, 0.4877], ["Ge", "4c", 0.4728, 0.25, 0.8166]], "relaxed_in": "r²SCAN", "starting_structure": "a calculated one from the Alexandria database"}, "ground_state": {"method": "r²SCAN", "program": "dft", "energy_above_hull_meV_per_atom": 62, "magnetic_order": "none"}, "notes_on_the_results": {"notes": ["The plasma frequency is 2.59 eV along b, 1.31 along c and 0.88 along a, with a root mean square of 1.75. On their own k-mesh, these sums have 0.52 states per eV and atom at the Fermi level.", "The resistivity times λ is 21.1 × 10⁻¹⁶ Ω m² along b, 62.9 along c and 123 along a, with a harmonic mean of 42.0."]}, "run_times": {"this_property": ["r²SCAN single point with band energies, 7 runs (24 atoms, 84 k-points): from 18 s (bands at 32 k-points) to 80 s (bands at 320 k-points) on 16 vCPUs, summing to 6.9 min.", "BoltzTraP2, band interpolation and Boltzmann transport, 4 runs (24 atoms): from 3 s (9 bands, 32 irreducible k-points) to 4 s (10 bands, 432 irreducible k-points) on 4 vCPUs (Intel Xeon), summing to 14 s.", "Together these used 1.9 vCPU-hours."]}}